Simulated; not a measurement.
{"formula": "CaMn2Bi2", "space_group": "P-3m1", "property": "magnetic ordering temperature, exchange couplings and magnons", "method": {"name": "r²SCAN linear response, with a classical Monte Carlo", "program": "The DFT code and UppASD 6.0.2"}, "notes": ["The spins are turned slightly, with all the electrons free to relax, and the energy is mapped on E = −Σ J e·e over pairs of unit vectors, so a positive J favours parallel spins.", "The Curie–Weiss temperature is much rougher than an ordering temperature, and can have the wrong sign where couplings compete.", "A coupling's neighbours are the number of such pairs that an atom of its first site has, on average.", "With the same couplings, quantum spins S would have mean-field and Curie–Weiss temperatures (S + 1)/S times as large as these classical ones.", "The values leave out spin–orbit coupling.", "The remaining notes are on the crystal's structure and ground state.", "The ground state's two gaps alone don't show whether spin–orbit coupling has inverted the bands.", "Without spin–orbit coupling, the gap in r²SCAN+rVV10 of a compound of Pb, Bi or Po can be far wider than the real one, as it is in PbTe and Bi₂Te₃.", "With spin–orbit coupling a gap in r²SCAN+rVV10 is usually too narrow, unless the bands are inverted, so it needn't be nearer the real one than the gap without.", "r²SCAN+rVV10 can choose the wrong magnetic order, or give one to a crystal that really has none."], "caution": "Some of these results are doubtful; see the notes after them.", "structure": {"cell": {"a": 4.596, "c": 7.561}, "sites": [["Ca", "1a", 0, 0, 0], ["Mn", "2d", "1/3", "2/3", 0.3834], ["Bi", "2d", "1/3", "2/3", 0.7519]], "relaxed_in": "r²SCAN+rVV10", "starting_structure": "a calculated one from the Materials Project"}, "values": {"neel_temperature_K": 101, "mean_field_temperature_K": 417, "curie_weiss_temperature_K": -1090, "model_keeps_the_order": true, "magnon_bandwidth_meV": 33, "mean_spins_with_what_they_induce_μB": {"Mn": 4.75}, "chief_couplings": [{"pair": "Mn–Mn", "distance_Å": 3.19, "neighbours": 3, "spins": "opposed", "J_meV": -57.0}, {"pair": "Mn–Mn", "distance_Å": 4.6, "neighbours": 6, "spins": "parallel", "J_meV": -13.6}, {"pair": "Mn–Mn", "distance_Å": 5.59, "neighbours": 3, "spins": "opposed", "J_meV": -3.1}, {"pair": "Mn–Mn", "distance_Å": 7.86, "neighbours": 3, "spins": "opposed", "J_meV": -3.0}]}, "measured": ["The measured magnetic order is antiferromagnetic, in a collinear pattern, by neutron diffraction, at low temperature (quoted by Sangeetha et al., arXiv:1710.05976, 2017).", "The measured Néel temperature is 150 K, by magnetic susceptibility and heat capacity, on a single crystal (Piva et al., arXiv:1907.09984, 2019).", "A real order can be non-collinear, or repeat over a longer distance than any of the few arrangements that are calculated."], "ground_state": {"method": "r²SCAN+rVV10", "program": "dft", "energy_above_hull_meV_per_atom": 8, "magnetic_order": "antiferromagnetic"}, "notes_on_the_results": {"notes": ["In this calculation it is an insulator, with a gap of 0.51 eV. That is judged on a k-mesh, between whose points so narrow a gap may close.", "All of one atom's couplings add up to: Mn +108 meV. In such a sum each counts as positive where it favours this order. The model fades them out between 7 and 14 Å, and each sum is of the faded ones, though the chief couplings are given whole. In the model, parallel spins lie 194 meV per spin above this order, with the structure held.", "In the model this order is stable against every small turn, so no spiral, canting or other order lies lower.", "The order's stiffness depends on distant couplings, which fade out of the model between 7 and 14 Å, so the Monte Carlo's figure is rough. Couplings that oppose this order cancel 45% of those that favour it. The Monte Carlo's figure is sensitive to errors in that share.", "The magnons are from linear spin-wave theory without anisotropy, and long waves travel at 19 km/s in the fastest direction and 6.5 in the slowest. But the long waves depend too much on distant couplings for that to be given as a value.", "The response is on a k-mesh of 243 points, with a smearing of 0.05 eV.", "For Cr, Mn, Fe and Ni, r²SCAN's couplings are usually too strong (judging by Alaei et al., arXiv:2504.15764). Classical spins order too low, which partly hides that in the temperature."]}, "run_times": {"this_property": ["r²SCAN single point (5 atoms, 144 k-points, spin-polarised, light settings): 11 s on 4 vCPUs (AMD EPYC).", "r²SCAN single point with exchange couplings (5 atoms, 243 k-points, spin-polarised): 6.2 min on 4 vCPUs (Intel Xeon).", "UppASD, classical Heisenberg Monte Carlo temperature scan with the model's ground state and spin waves (2 spins and 152 couplings per cell, supercells of some thousands of spins): 2.5 min on 2 vCPUs (AMD EPYC).", "Together these used 30 vCPU-minutes."]}}